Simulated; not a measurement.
{"formula": "Ni2Ga2Si", "space_group": "P-3m1", "property": "Bader charges", "method": {"name": "r²SCAN, with Bader's analysis of the density", "program": "our DFT code", "known_error": "In our tests on over 100 crystals, our DFT code's and VASP's mean charges of an element differed by 0.01 e in the median, and by about 0.3 e at most, in perchlorates, where our DFT code's match a calculation with all the electrons."}, "notes": ["A Bader charge is not an oxidation state: in a salt it's usually smaller, and in an alloy it also counts how the atoms share the space.", "Our own script averages the atoms' charges, and gives any maximum of the density on a bond between two like atoms of a non-metal or metalloid to those atoms.", "Electrons between the atoms, as in an electride, count as an atom's unless the density has a maximum there."], "values": {"mean_charges_e": {"Ni": -0.51, "Ga": 0.38, "Si": 0.27}, "mean_basin_volumes_Å3": {"Ni": 12.3, "Ga": 13.6, "Si": 13.4}}, "structure": {"cell": {"a": 3.92, "c": 4.888}, "sites": [["Ni", "2d", "1/3", "2/3", 0.1392], ["Ga", "2d", "1/3", "2/3", 0.6381], ["Si", "1a", 0, 0, 0]], "relaxed_in": "r²SCAN", "starting_structure": "a calculated one from the Alexandria database"}, "ground_state": {"method": "r²SCAN", "program": "our DFT code", "energy_above_hull_meV_per_atom": 22, "magnetic_order": "none"}, "run_times": {"this_property": ["Our DFT code, r²SCAN single point with Bader charges (5 atoms, 1,690 k-points): 21 s on 4 vCPUs (AMD EPYC)."]}}